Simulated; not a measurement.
{"formula": "ThMoB4", "space_group": "Cmmm", "property": "phonon-limited electrical resistivity", "method": {"name": "An attempt at harmonic phonons and their coupling to the electrons by linear response in r²SCAN, without spin–orbit coupling, and then at the Boltzmann equation, whose result our own script scales to the converged plasma energy", "program": "dft", "known_error": "In our tests it gave 0.35 to 1.6 times the measured resistivities of 37 compounds, and typically 0.85 times."}, "notes": ["The DFT code relaxed the crystal again in r²SCAN, where its volume is the same. Linear response gave its harmonic phonons and their coupling to the electrons, on a mesh that stands for a supercell 11 Å wide. The electrons' smearing of 0.4 eV, with which the phonons were calculated, can hide a weak charge-density wave. For the sums over the Fermi surface, the phonons and their coupling were interpolated onto a much denser mesh."], "caution": "Some of these results are doubtful; see the notes after them.", "structure": {"cell": {"a": 7.496, "b": 9.621, "c": 3.79}, "sites": [["Th", "4i", 0, 0.1981, 0], ["Mo", "4g", 0.3291, 0, 0], ["B", "4h", 0.1299, 0, 0.5], ["B", "4j", 0, 0.4103, 0.5], ["B", "8q", 0.2206, 0.3442, 0.5]], "relaxed_in": "r²SCAN", "starting_structure": "a measured one from the Crystallography Open Database"}, "values": {"resistivity_300K_microohm_cm": null}, "ground_state": {"method": "r²SCAN", "program": "dft", "energy_above_hull_meV_per_atom": 0, "magnetic_order": "ferromagnetic", "kind_of_order_is_decided_in_this_method": false}, "notes_on_the_results": {"notes": ["No value is given. The ground state has moments, which a run in PBEsol didn't keep, and this calculation is of the crystal without them.", "The run's numbers follow all the same. They may be far off.", "By the Boltzmann equation, phonons give a perfect crystal 48.9 μΩ cm at 300 K, as the inverse of its mean conductivity. It is 43.9 along a, 77.5 along b and 39.0 along c.", "Carriers, in r²SCAN: a plasma energy of 2.85 eV, 0.47 states per eV per atom at the Fermi level, and a root mean square speed of 0.27 × 10⁶ m/s. The plasma energy is a root mean square over directions. It is 2.93 along a, 2.25 along b and 3.26 along c. The density of states is averaged over much less than 0.1 eV, and a mean over that range differs from it.", "Scattering: λ = 0.37, and λ_tr = 0.41 with each collision counted by how much it turns the current. Half of λ_tr comes from phonons under 28.4 meV. The lifetime, by Drude's formula, is 12.4 fs.", "In μΩ cm, the resistivity is 1207 λ_tr over the square of the plasma energy in eV, times 0.80 for how fully 300 K excites the phonons, and times 0.99 for the rest: the current favours the states that scatter least, and the bands change within kT of the Fermi level. With only the temperature and the phonons' excitation changed, as in Ziman's formula, it rises by 0.459% per K at 300 K, and falls to 4.05 μΩ cm at 77 K, where that formula errs high. Half of the resistivity at 77 K comes from phonons under 18.2 meV.", "The mean free path, weighted by the current, is 4.99 nm. A square wire 8 nm wide along c, the best of three directions at right angles, would have 49.0 μΩ cm, if its walls scatter every electron diffusely. Wires in other directions may differ: in our two tests on cubic metals, they gave up to 7% more in NiAl, and about twice as much in ReO₃.", "By Drude's formula, the resistivity is scaled from the plasma energy on the Fermi surface's mesh to the converged one. The mean free path isn't scaled, and its change with the mesh isn't given. With an eighth of the points on the mesh for the Fermi surface, the resistivity comes out within 1%, and the wire's differs by 1%. The full mesh's density of states is within 3% of the converged one. The phonons' own mesh wasn't refined. At q = (0, 0, 0.5), q = (0, 1, 0.5) and q = (0.5, 0.5, 0.5) in the reciprocal axes of the cell that is given, where a distortion would double the primitive cell, the phonons are merely interpolated, so an instability there could be missed.", "The Fermi level lies on a narrow peak, where the density of states is 27% above its mean over about 0.2 eV either way. The smeared phonons don't feel that peak, and scattering would wash it out, so λ may be too high. Spin–orbit coupling is left out, which may matter with Th.", "The remaining notes are on the crystal's structure and ground state.", "The magnetic order is undecided, since the lowest states are too close to rank with confidence. DFT often gives a metal weak moments that the real one lacks, so this one's may not be real."]}, "run_times": {"this_property": ["r²SCAN single point, 2 runs (12 atoms): 7 s (72 k-points) and 30 s (640 k-points) on 4 vCPUs (Intel Xeon).", "r²SCAN relaxation (12 atoms, 288 k-points, 5 steps): 5 s on 16 vCPUs (AMD EPYC).", "r²SCAN DFPT electron–phonon coupling with its ground state, Boltzmann resistivity and Eliashberg equations (12 atoms, 324 k-points, 12-point q-mesh, 6,144-point fine k- and q-mesh): 20 min on 60 vCPUs (Intel Xeon).", "Together these used 20 vCPU-hours."]}}